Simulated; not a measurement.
{"material": "amorphous SiO₂/largely crystalline HfO₂ with an oxide layer of 75% Nb and 25% Ac", "family": "dipole layers between amorphous silica and largely crystalline hafnia", "design": {"dopant": "Ac", "codopant": "Nb", "share": 75}, "added_cations_1e14_per_cm2": {"Ac": 1.81, "Nb": 5.44}, "method": "Learned potentials made this structure. NEP89 quenched the two films, and PET-MAD relaxed them, and then, with every mass set to 25 u, melted the middle of the stack at 5000 K, held it at 3200 K for 4.5 ps, cooled it to 1400 K in 9 ps and then to 100 K, and relaxed it. r²SCAN at 500 eV (PAW, Γ point, dipole correction) then relaxed it for up to 12 steps, towards 0.12 eV/Å. Atoms tagged 0 stayed where the potentials put them, and those tagged 2 moved as one body. The undoped stacks' and crystalline oxides' values were calculated beforehand in the DFT code, with the same PAW files. A threshold shift is the vacuum step of a blank, which is the same stack with a layer of HfO₂, less this stack's.", "check_against_measurements": "This method missed its check: for six elements, differences between mean shifts were 0.32 V off, where 0.25 was allowed and predicting no change gives 0.44. That supports a large change's direction, and not its size. The other quantities are unchecked. No measured shift was compared for Ac. No measured shift was compared for Nb.", "limits": "There is no silicon channel, gate metal or fixed charge, and the layer was put at the interface by hand. The potentials have no explicit long-range electrostatics. PET-MAD's energies favour large dipoles more than r²SCAN's do, so it probably exaggerates differences between layers. The slab's free faces can set its gap. The melt's height is fixed by an assumed volume for each oxide, which the added thickness mostly repeats.", "note": "This is one small glass. Its step scatters from glass to glass by 0.6 to 1.2 V, depending on the layer, so only the mean of many is a prediction. A state's shares are as the DFT code divides it among the atoms, and another division would give other shares.", "zero_of_the_shifts": "The blank only adds HfO₂ to HfO₂, which should shift nothing, yet its vacuum step lies 0.26 ± 0.05 V from that of the stack with no layer, for an unknown cause. So the zero of these shifts is unsure by about that much, and those from the blank were mostly more negative than the measured ones. This layer's mean shift is negative from the blank and positive from the stack with no layer, so the calculation doesn't show which way it moves a threshold.", "threshold_shift_of_all_cells_V": {"mean": -0.181, "standard_error": 0.074, "cells": 128, "mean_from_the_stack_with_no_layer": 0.084}, "r2SCAN": {"vacuum_step_hafnia_less_silica_eV": -0.991, "slab_gap_eV": 2.751, "highest_filled_state_shares": {"Si": 0.0, "O": 0.95, "Hf": 0.05, "Nb": 0.0, "Ac": 0.0}, "lowest_empty_state_shares": {"Si": 0.01, "O": 0.31, "Hf": 0.01, "Nb": 0.67, "Ac": 0.0}, "threshold_shift_V": -0.842, "largest_force_left_eV_per_angstrom": 0.232, "dopants": {"Ac": {"effective_coordination_number": 6.24, "oxygen_bond_angstrom": 2.572, "share_of_its_oxygens_on_Si": 0.5, "share_of_its_oxygens_on_Hf": 0.36}, "Nb": {"effective_coordination_number": 5.13, "oxygen_bond_angstrom": 1.946, "share_of_its_oxygens_on_Si": 0.19, "share_of_its_oxygens_on_Hf": 0.56}}, "Si_O_Si_bridges": 44, "oxygens_on_one_Si": 8, "O_O_bonds": 0}, "structure_from_the_learned_potentials": {"cell_angstrom": [10.5, 10.5, 30.0], "elements": "Si O O O O Si O Si O O O O O O O O Si O O O O Si Si O Si Si Si Si O O O O O O O O O Si O O O Si Si O O O Si O Si Si Si Si O O Si O O O O O O O Si Si O O Si Si O Si O O Hf O O O Hf O O Hf O Hf Hf Hf O O O Hf Hf Hf O O O O O O O O O O O Hf O Hf Hf O O O Hf Hf O Hf O Hf O O O O O Hf Hf O O O O O Hf O O O O Hf Hf O Hf O O O O O O O Hf Hf O O O O Nb O Nb O O O Nb O O O O O O O Ac O Nb Ac Nb O O Nb", "tags": "11111001100110100000000001110111011111111100100110011011011010110000000121211111112121121212121212212222112111111121222221222111221221112222122211111111111111111111111111", "positions_angstrom": [[2.604, 9.59, 10.899], [6.565, 4.566, 11.923], [7.178, 9.969, 12.483], [2.571, 7.954, 10.998], [3.967, 10.322, 10.419], [8.188, 0.898, 6.847], [1.486, 5.811, 5.198], [3.319, 0.968, 13.133], [0.731, 6.54, 12.148], [5.612, 6.841, 7.194], [10.018, 4.666, 8.457], [8.451, 3.538, 10.286], [9.706, 4.6, 13.325], [2.063, 1.444, 7.818], [8.704, 9.137, 10.442], [3.98, 1.221, 5.869], [5.26, 0.381, 6.44], [0.76, 6.857, 7.513], [5.217, 0.581, 8.04], [10.128, 4.132, 5.951], [8.543, 2.496, 7.174], [6.962, 6.324, 7.993], [1.515, 7.2, 6.107], [6.756, 0.891, 6.035], [4.861, 9.972, 9.149], [2.01, 6.411, 11.162], [9.486, 2.304, 10.606], [6.311, 10.35, 13.784], [9.312, 0.175, 5.873], [3.282, 2.348, 12.238], [8.724, 5.95, 11.298], [2.992, 5.222, 11.708], [3.102, 7.544, 6.321], [9.885, 9.966, 12.641], [4.855, 0.519, 13.431], [3.018, 7.759, 13.857], [6.25, 9.42, 9.74], [0.142, 3.259, 13.328], [1.46, 10.238, 9.987], [10.398, 1.736, 9.351], [6.793, 5.52, 9.444], [5.884, 4.855, 13.367], [1.259, 4.335, 5.911], [4.125, 8.691, 8.456], [1.545, 5.826, 9.752], [7.865, 5.227, 7.128], [2.407, 1.551, 6.188], [9.355, 7.18, 13.637], [9.725, 6.043, 12.574], [0.943, 5.465, 8.334], [9.067, 4.085, 7.206], [7.732, 9.158, 9.155], [6.735, 4.189, 14.599], [0.387, 9.993, 7.737], [8.609, 10.155, 11.721], [10.36, 2.188, 14.507], [1.448, 0.438, 5.492], [8.499, 1.152, 11.108], [4.4, 4.242, 13.552], [7.754, 7.709, 8.426], [0.029, 2.695, 11.797], [8.077, 10.421, 8.192], [7.631, 4.888, 10.706], [3.059, 3.916, 12.71], [0.643, 8.482, 5.554], [5.111, 9.277, 6.116], [0.287, 9.986, 6.114], [4.492, 8.036, 6.999], [2.027, 2.975, 5.454], [0.948, 0.635, 8.738], [1.867, 4.512, 7.414], [1.664, 3.867, 13.526], [8.459, 9.732, 23.264], [6.296, 7.978, 19.119], [4.578, 9.725, 24.75], [3.412, 7.964, 18.905], [0.516, 1.243, 20.745], [2.224, 0.797, 19.964], [1.542, 8.919, 16.842], [2.098, 6.44, 19.466], [5.326, 3.837, 17.029], [4.737, 8.054, 20.601], [0.624, 0.971, 24.361], [10.183, 8.833, 17.568], [7.344, 0.983, 22.98], [8.601, 6.161, 21.046], [9.671, 1.45, 19.324], [5.876, 0.978, 24.374], [7.315, 9.752, 19.608], [3.216, 6.216, 23.27], [8.804, 9.588, 20.998], [1.77, 9.718, 24.788], [2.637, 0.843, 17.103], [4.579, 6.22, 24.751], [4.426, 6.172, 15.929], [1.771, 6.216, 24.788], [5.863, 9.682, 20.992], [7.024, 6.232, 24.802], [1.774, 2.717, 24.787], [3.423, 6.253, 21.066], [4.629, 4.476, 22.786], [0.627, 7.969, 24.365], [4.625, 0.973, 22.789], [0.626, 4.469, 24.364], [4.744, 4.52, 20.623], [6.501, 4.2, 19.638], [4.582, 2.728, 24.743], [5.935, 6.283, 20.779], [7.984, 2.594, 19.371], [9.864, 7.792, 20.701], [6.921, 5.826, 17.506], [4.245, 0.718, 20.529], [0.935, 3.036, 21.114], [10.167, 4.514, 20.718], [9.872, 0.983, 22.777], [7.869, 2.446, 17.13], [9.876, 7.977, 22.781], [4.629, 7.968, 22.792], [9.829, 9.732, 24.735], [5.875, 4.478, 24.376], [8.462, 6.232, 23.269], [3.38, 9.516, 21.236], [7.347, 7.98, 22.984], [7.024, 2.73, 24.796], [7.021, 9.73, 24.793], [0.736, 8.218, 19.286], [10.413, 5.062, 17.356], [0.886, 4.848, 19.122], [2.098, 0.968, 22.973], [9.83, 6.227, 24.742], [8.653, 3.042, 21.169], [8.46, 2.733, 23.265], [3.215, 9.719, 23.271], [4.552, 10.356, 18.721], [8.667, 0.714, 16.143], [8.707, 7.704, 19.009], [9.873, 4.48, 22.78], [2.102, 7.967, 22.98], [7.346, 4.485, 22.985], [2.098, 4.468, 22.974], [3.984, 2.716, 21.016], [9.832, 2.728, 24.737], [5.877, 7.976, 24.378], [3.214, 2.72, 23.266], [0.484, 3.237, 16.888], [7.181, 0.736, 14.814], [8.797, 4.884, 16.074], [2.507, 10.2, 12.411], [7.095, 4.063, 16.458], [0.729, 6.32, 21.054], [4.536, 7.617, 14.734], [4.201, 8.906, 16.197], [10.003, 7.05, 16.792], [6.046, 8.881, 14.48], [3.243, 9.551, 17.611], [9.243, 9.268, 15.569], [8.923, 4.639, 18.886], [2.871, 3.385, 16.073], [3.671, 4.942, 18.915], [8.291, 10.08, 17.758], [0.138, 0.572, 16.578], [6.665, 1.195, 19.688], [0.761, 9.008, 14.124], [2.373, 1.058, 14.44], [7.279, 6.191, 19.373], [7.923, 7.244, 15.444], [3.565, 4.797, 16.962], [1.951, 5.843, 17.205], [5.853, 6.455, 13.694], [1.462, 1.881, 16.043]]}, "structure_after_r2SCAN": {"cell_angstrom": [10.5, 10.5, 30.0], "elements": "Si O O O O Si O Si O O O O O O O O Si O O O O Si Si O Si Si Si Si O O O O O O O O O Si O O O Si Si O O O Si O Si Si Si Si O O Si O O O O O O O Si Si O O Si Si O Si O O Hf O O O Hf O O Hf O Hf Hf Hf O O O Hf Hf Hf O O O O O O O O O O O Hf O Hf Hf O O O Hf Hf O Hf O Hf O O O O O Hf Hf O O O O O Hf O O O O Hf Hf O Hf O O O O O O O Hf Hf O O O O Nb O Nb O O O Nb O O O O O O O Ac O Nb Ac Nb O O Nb", "tags": "11111001100110100000000001110111011111111100100110011011011010110000000121211111112121121212121212212222112111111121222221222111221221112222122211111111111111111111111111", "positions_angstrom": [[2.617, 9.632, 10.901], [6.631, 4.697, 11.974], [7.13, 10.017, 12.533], [2.673, 8.001, 10.924], [3.964, 10.377, 10.396], [8.188, 0.898, 6.847], [1.486, 5.811, 5.198], [3.278, 1.041, 13.086], [0.801, 6.596, 11.992], [5.612, 6.841, 7.194], [10.018, 4.666, 8.457], [8.405, 3.586, 10.253], [9.704, 4.821, 13.234], [2.063, 1.444, 7.818], [8.674, 9.193, 10.487], [3.98, 1.221, 5.869], [5.26, 0.381, 6.44], [0.76, 6.857, 7.513], [5.217, 0.581, 8.04], [10.128, 4.132, 5.951], [8.543, 2.496, 7.174], [6.962, 6.324, 7.993], [1.515, 7.2, 6.107], [6.756, 0.891, 6.035], [4.861, 9.972, 9.149], [2.124, 6.464, 11.08], [9.457, 2.357, 10.572], [6.206, 10.362, 13.809], [9.312, 0.175, 5.873], [3.193, 2.381, 12.123], [8.748, 6.061, 11.165], [3.201, 5.327, 11.571], [3.102, 7.544, 6.321], [9.813, 10.136, 12.707], [4.824, 0.615, 13.371], [2.855, 7.826, 13.871], [6.244, 9.412, 9.738], [0.214, 3.537, 13.172], [1.459, 10.25, 9.984], [10.374, 1.732, 9.337], [6.757, 5.539, 9.437], [5.824, 4.915, 13.368], [1.259, 4.335, 5.911], [4.125, 8.691, 8.456], [1.634, 5.816, 9.702], [7.865, 5.227, 7.128], [2.407, 1.551, 6.188], [9.401, 7.377, 13.472], [9.781, 6.233, 12.413], [0.943, 5.465, 8.334], [9.067, 4.085, 7.206], [7.735, 9.161, 9.17], [6.656, 4.376, 14.674], [0.387, 9.993, 7.737], [8.554, 10.236, 11.756], [10.57, 2.58, 14.417], [1.448, 0.438, 5.492], [8.459, 1.223, 11.106], [4.43, 4.129, 13.449], [7.754, 7.709, 8.426], [0.011, 2.857, 11.703], [8.077, 10.421, 8.192], [7.636, 4.957, 10.693], [3.116, 3.981, 12.532], [0.643, 8.482, 5.554], [5.111, 9.277, 6.116], [0.287, 9.986, 6.114], [4.492, 8.036, 6.999], [2.027, 2.975, 5.454], [0.948, 0.635, 8.738], [1.867, 4.512, 7.414], [1.707, 4.182, 13.254], [8.23, 9.619, 23.411], [6.062, 7.853, 19.253], [4.35, 9.612, 24.898], [3.158, 7.91, 19.035], [0.172, 1.133, 20.877], [1.882, 0.646, 20.109], [1.148, 8.933, 17.063], [1.868, 6.332, 19.584], [5.064, 3.761, 17.003], [4.476, 7.934, 20.726], [0.396, 0.858, 24.508], [9.81, 8.492, 17.717], [7.115, 0.87, 23.128], [8.354, 6.037, 21.204], [9.476, 1.463, 19.366], [5.647, 0.865, 24.522], [7.088, 9.629, 19.781], [2.987, 6.103, 23.417], [8.596, 9.478, 21.141], [1.541, 9.605, 24.936], [2.278, 0.785, 17.068], [4.35, 6.107, 24.899], [4.173, 6.194, 15.974], [1.542, 6.102, 24.936], [5.554, 9.595, 21.064], [6.795, 6.119, 24.95], [1.545, 2.604, 24.935], [3.185, 6.132, 21.197], [4.4, 4.363, 22.934], [0.398, 7.856, 24.513], [4.396, 0.86, 22.936], [0.397, 4.355, 24.512], [4.487, 4.416, 20.727], [6.26, 4.08, 19.755], [4.353, 2.615, 24.891], [5.693, 6.161, 20.91], [7.739, 2.501, 19.494], [9.646, 7.635, 20.872], [6.75, 5.681, 17.606], [3.885, 0.611, 20.648], [0.683, 2.884, 21.32], [9.957, 4.374, 20.873], [9.643, 0.87, 22.924], [7.573, 2.309, 17.271], [9.647, 7.864, 22.929], [4.4, 7.855, 22.939], [9.6, 9.619, 24.882], [5.646, 4.365, 24.524], [8.233, 6.119, 23.417], [3.102, 9.387, 21.379], [7.118, 7.867, 23.132], [6.796, 2.616, 24.944], [6.792, 9.616, 24.941], [0.476, 7.999, 19.416], [10.202, 4.862, 17.54], [0.71, 4.677, 19.3], [1.869, 0.855, 23.12], [9.601, 6.113, 24.89], [8.421, 2.879, 21.313], [8.231, 2.62, 23.413], [2.986, 9.606, 23.419], [4.185, 10.398, 18.796], [8.386, 0.5, 16.346], [8.476, 7.511, 19.174], [9.644, 4.367, 22.928], [1.873, 7.854, 23.127], [7.117, 4.372, 23.133], [1.869, 4.355, 23.122], [3.72, 2.614, 21.13], [9.603, 2.615, 24.884], [5.648, 7.862, 24.526], [2.985, 2.607, 23.414], [0.34, 3.064, 17.093], [7.042, 0.709, 14.91], [8.646, 4.591, 16.206], [2.488, 10.242, 12.402], [6.876, 3.952, 16.557], [0.498, 6.175, 21.215], [4.337, 7.677, 14.793], [3.843, 8.895, 16.273], [9.738, 6.769, 16.862], [5.848, 8.915, 14.517], [2.891, 9.547, 17.716], [8.916, 9.038, 15.81], [8.717, 4.53, 19.056], [2.597, 3.528, 15.978], [3.519, 4.895, 18.983], [8.196, 9.929, 18.037], [-0.185, 0.63, 15.978], [6.485, 1.049, 19.764], [0.628, 9.233, 14.306], [2.396, 1.159, 14.424], [7.035, 6.069, 19.496], [7.884, 6.918, 15.198], [3.358, 4.814, 17.001], [1.708, 5.776, 17.378], [5.631, 6.498, 13.696], [1.27, 1.957, 15.935]]}, "run_times": ["melt and quench of 2 cells with the learned potential PET-MAD, 64 runs (170 atoms): 3,037 to 6,193 s each on 4 vCPUs (AMD EPYC, Intel Xeon).", "r²SCAN relaxation, 128 runs (170 atoms): 350 to 2,711 s each on 16 vCPUs (AMD EPYC, Intel Xeon).", "HSE06 single point, 4 runs (170 atoms): 1,071 to 3,193 s each on 16 vCPUs (AMD EPYC, Intel Xeon)."]}